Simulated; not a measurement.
{"formula": "La5RuGe2", "space_group": "Pbam", "property": "relaxed structure and formation energy", "method": {"name": "r²SCAN", "program": "dft", "known_error": "On alloys and other crystals with few anions or none in our tests, it missed measured formation enthalpies by 0.05 eV per atom and volumes by 1.5% on average. Its competing phases and elements may have used any of our builds. Put on one zero, their energies agreed within 0.13 meV per atom in nine of ten, but about one magnetic run in fifty ended in another state."}, "notes": ["A learned potential took the relaxation's first steps, and DFT finished it. No distortion of lower symmetry was looked for, except any that an order of spins or orbitals brings, so the crystal may be unstable against one.", "The hull is built from a list of measured and predicted phases of these elements, in the same method. Most of those were relaxed by a learned potential and then loosely by DFT, which in a few left the potential's cell as it was.", "In our tests the cohesive energies of 22 transition metals missed by 0.4 eV per atom on average, and a compound carries its elements' errors in proportion.", "The states at the Fermi level are averaged over about 0.1 eV.", "A label such as La1 counts that element's sites, in the structure's order.", "The formation energy is relative to double hcp La, hcp Ru and diamond Ge."], "structure": {"cell": {"a": 8.138, "b": 12.182, "c": 4.663}, "sites": [["La", "2a", 0, 0, 0], ["La", "4g", 0.1344, 0.2973, 0], ["La", "4h", 0.1959, 0.5707, 0.5], ["Ru", "2c", 0, 0.5, 0], ["Ge", "4h", 0.0817, 0.8307, 0.5]], "relaxed_in": "r²SCAN", "before_relaxation": {"source": "a calculated one from the Alexandria database", "space_group": "Pbam", "cell": {"a": 8.101, "b": 12.247, "c": 4.656}, "sites": [["La", "2a", 0, 0, 0], ["La", "4g", 0.1382, 0.2949, 0], ["La", "4h", 0.1945, 0.5707, 0.5], ["Ru", "2c", 0, 0.5, 0], ["Ge", "4h", 0.0793, 0.8306, 0.5]]}}, "values": {"formation_energy_eV_per_atom": -0.715, "energy_above_hull_meV_per_atom": 11, "cohesive_energy_eV_per_atom": 4.93, "band_gap_eV": 0.0, "states_at_fermi_level_per_eV_per_atom": 0.83, "unenhanced_sommerfeld_coefficient_mJ_per_K2_per_mol_of_atoms": 1.96, "density_g_per_cm3": 6.76, "volume_Å3_per_atom": 28.89, "magnetic_order": "none", "dimensions_of_bonding": 3, "is_polar": false, "nearest_neighbours_Å": {"La–Ru": 2.7, "La–Ge": 3.18}, "neighbours": {"La1": "4 Ge at 3.18 Å and 8 La (4 at 3.51, 2 at 3.78 and 2 at 3.87 Å)", "La2": "1 Ru at 2.70 Å, 4 Ge at 3.31 Å and 6 La (1 at 3.78, 3 at 3.87 and 2 at 3.91 Å)", "La3": "2 Ru at 2.95 Å (104° apart), 3 Ge (1 at 3.30, 1 at 3.36 and 1 at 3.44 Å) and 7 La at 3.51 to 3.91 Å", "Ru": "6 La (2 at 2.70 and 4 at 2.95 Å) [octahedron, angles 76 to 104°]", "Ge": "9 La at 3.18 to 3.44 Å"}, "lowest_mixture_of_other_formulas": [{"formula": "La4Ge3", "space_group": "I-43d", "share_of_atoms": 0.583, "formation_energy_eV_per_atom": -0.974, "structure_is_by_analogy": true}, {"formula": "La2Ru", "space_group": "Pnma", "share_of_atoms": 0.312, "formation_energy_eV_per_atom": -0.319, "structure_is_from": "OQMD"}, {"formula": "La4Ru", "space_group": "I4_1/amd", "share_of_atoms": 0.104, "formation_energy_eV_per_atom": -0.244, "structure_is_from": "Alexandria"}], "energy_above_that_mixture_meV_per_atom": -22}, "notes_on_the_results": {"notes": ["The crystal lies 11 meV per atom above another structure of this formula, one built by analogy with a form of Ce₅RuGe₂, in space group Pnma. That structure has a formation energy of −0.726 eV per atom and 29.0 Å³ per atom, and is listed with 32 atoms in its primitive cell. On its own mesh of k-points, that structure's gap is zero in r²SCAN.", "No lower state came from starting with parallel or opposed spins. The first, coarse run had moments, which died in the relaxation."]}, "run_times": {"relaxation_and_ground_state": ["The learned potential PET-MAD, first guess at the structure, which DFT may not use (16 atoms): 9 s on 4 vCPUs (AMD EPYC).", "r²SCAN single point, 2 runs (16 atoms): 18 s (72 k-points, light settings) and 44 s (24 k-points, spin-polarised) on 4 vCPUs (AMD EPYC).", "r²SCAN single point, 12 runs (16 atoms): from 17 s (192 k-points) to 27 s (72 k-points, spin-polarised, light settings) on 16 vCPUs, summing to 4.5 min.", "r²SCAN relaxation, 2 runs (16 atoms, 96 k-points, spin-polarised, 8 steps): 63 to 75 s each on 16 vCPUs (AMD EPYC).", "r²SCAN single point with band energies (16 atoms, 120 k-points, bands at 108 k-points): 30 s on 16 vCPUs (AMD EPYC).", "Together these used 2.0 vCPU-hours."]}}